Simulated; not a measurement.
{"material": "amorphous SiO₂/largely crystalline HfO₂ with an oxide layer of 75% Ac and 25% Sr", "family": "dipole layers between amorphous silica and largely crystalline hafnia", "design": {"dopant": "Ac", "codopant": "Sr", "share": 25}, "added_cations_1e14_per_cm2": {"Ac": 5.44, "Sr": 1.81}, "method": "Learned potentials made this structure. NEP89 quenched the two films, and PET-MAD relaxed them, and then, with every mass set to 25 u, melted the middle of the stack at 5000 K, held it at 3200 K for 4.5 ps, cooled it to 1400 K in 9 ps and then to 100 K, and relaxed it. r²SCAN at 500 eV (PAW, Γ point, dipole correction) then relaxed it for up to 12 steps, towards 0.12 eV/Å. Atoms tagged 0 stayed where the potentials put them, and those tagged 2 moved as one body. The undoped stacks' and crystalline oxides' values were calculated beforehand in the DFT code, with the same PAW files. A threshold shift is the vacuum step of a blank, which is the same stack with a layer of HfO₂, less this stack's.", "check_against_measurements": "This method missed its check: for six elements, differences between mean shifts were 0.32 V off, where 0.25 was allowed and predicting no change gives 0.44. That supports a large change's direction, and not its size. The other quantities are unchecked. No measured shift was compared for Ac. Measured with Sr alone, in other stacks: the most negative of five caps of unknown dose (Kirsch et al., Applied Physics Letters, 2008), whose shifts were 0.25 to 0.6 V in size (Sivasubramani et al., VLSI Symposium 2007).", "limits": "There is no silicon channel, gate metal or fixed charge, and the layer was put at the interface by hand. The potentials have no explicit long-range electrostatics. PET-MAD's energies favour large dipoles more than r²SCAN's do, so it probably exaggerates differences between layers. The slab's free faces can set its gap. The melt's height is fixed by an assumed volume for each oxide, which the added thickness mostly repeats.", "note": "This is one small glass. Its step scatters from glass to glass by 0.6 to 1.2 V, depending on the layer, so only the mean of many is a prediction. A state's shares are as the DFT code divides it among the atoms, and another division would give other shares.", "zero_of_the_shifts": "The blank only adds HfO₂ to HfO₂, which should shift nothing, yet its vacuum step lies 0.26 ± 0.05 V from that of the stack with no layer, for an unknown cause. So the zero of these shifts is unsure by about that much, and those from the blank were mostly more negative than the measured ones.", "threshold_shift_of_all_cells_V": {"mean": -0.721, "standard_error": 0.079, "cells": 128, "mean_from_the_stack_with_no_layer": -0.456}, "r2SCAN": {"vacuum_step_hafnia_less_silica_eV": -1.493, "slab_gap_eV": 4.21, "highest_filled_state_shares": {"O": 0.95, "Si": 0.03, "Hf": 0.0, "Ac": 0.01, "Sr": 0.0}, "lowest_empty_state_shares": {"O": 0.44, "Si": 0.0, "Hf": 0.53, "Ac": 0.03, "Sr": 0.0}, "threshold_shift_V": -0.51, "largest_force_left_eV_per_angstrom": 0.095, "dopants": {"Ac": {"effective_coordination_number": 6.06, "oxygen_bond_angstrom": 2.549, "share_of_its_oxygens_on_Si": 0.52, "share_of_its_oxygens_on_Hf": 0.55}, "Sr": {"effective_coordination_number": 4.98, "oxygen_bond_angstrom": 2.556, "share_of_its_oxygens_on_Si": 0.91, "share_of_its_oxygens_on_Hf": 0.09}}, "Si_O_Si_bridges": 40, "oxygens_on_one_Si": 17, "O_O_bonds": 0}, "structure_from_the_learned_potentials": {"cell_angstrom": [10.5, 10.5, 31.0], "elements": "O O Si O Si Si Si O O O O Si O O O O O O O Si O Si O Si O Si Si O O Si O Si O O O O O Si O O Si O Si Si O O Si O O O O Si Si O O O Si O Si O O O O O O O O Si O Si Si O Hf O O Hf O Hf O O Hf O Hf O O O O O Hf Hf O O Hf O O O O Hf O O Hf O O O O O O O Hf Hf O O O O Hf O Hf O Hf Hf O O Hf Hf Hf O O Hf O O Hf O Hf O O O O Hf O Hf O O O O O Ac Sr O O O O O Ac O Ac O Sr Ac O Ac Ac O O", "tags": "0111000110110110100101010110110110111100010001011111101100011000100111012211111112222121122112112121121111221221212222211222112122222111221121211111111111111111111", "positions_angstrom": [[1.367, 3.552, 9.529], [0.837, 2.826, 12.018], [7.005, 4.667, 10.038], [1.94, 5.153, 11.517], [2.68, 0.043, 7.734], [1.785, 3.06, 8.033], [7.221, 2.867, 6.418], [3.421, 5.349, 16.034], [8.857, 8.827, 11.408], [1.906, 1.447, 7.966], [6.377, 9.349, 11.904], [4.504, 4.703, 16.976], [5.672, 4.278, 9.121], [6.918, 8.882, 19.684], [5.65, 6.502, 13.576], [3.459, 10.0, 9.08], [4.727, 4.001, 12.97], [0.466, 3.497, 7.108], [2.461, 7.602, 9.06], [0.707, 7.949, 16.522], [6.526, 1.433, 6.017], [1.024, 6.084, 12.493], [8.234, 2.994, 7.77], [7.656, 9.873, 11.028], [9.153, 5.465, 7.04], [5.938, 5.026, 13.003], [7.24, 3.846, 15.535], [6.089, 9.77, 7.251], [8.178, 0.834, 11.37], [4.745, 9.703, 12.064], [8.081, 5.749, 9.359], [0.033, 8.861, 11.336], [8.852, 2.802, 12.858], [5.876, 3.805, 6.631], [10.14, 0.234, 15.423], [0.316, 7.284, 11.646], [6.609, 5.336, 11.507], [1.952, 3.592, 11.055], [10.291, 7.312, 8.353], [7.688, 7.738, 7.828], [4.943, 3.433, 7.942], [7.825, 9.488, 14.515], [8.811, 6.591, 8.161], [9.366, 3.856, 6.888], [3.839, 0.305, 6.586], [3.891, 8.579, 11.221], [5.399, 0.698, 6.983], [3.347, 2.838, 11.309], [10.225, 5.117, 12.937], [4.016, 3.187, 17.239], [1.798, 6.624, 13.759], [10.289, 3.487, 13.124], [7.701, 2.308, 11.818], [5.242, 8.067, 9.041], [7.698, 3.278, 10.523], [0.424, 3.018, 14.522], [3.756, 8.474, 9.612], [8.5, 3.417, 5.498], [6.584, 8.789, 8.418], [3.854, 1.757, 13.898], [9.838, 8.107, 15.614], [1.533, 9.385, 7.438], [3.312, 3.668, 7.731], [7.314, 9.8, 9.467], [7.186, 4.529, 14.055], [0.505, 9.265, 9.83], [5.182, 1.82, 8.173], [9.029, 9.594, 15.565], [4.469, 0.721, 11.676], [4.493, 2.32, 12.466], [1.046, 8.33, 8.616], [0.624, 9.851, 12.418], [8.443, 9.754, 23.967], [4.945, 0.69, 25.494], [8.591, 3.894, 19.438], [3.388, 8.545, 21.299], [9.655, 10.359, 19.452], [10.199, 3.785, 20.973], [8.059, 6.838, 18.056], [4.86, 4.341, 21.817], [10.145, 0.14, 21.334], [10.19, 5.622, 23.686], [1.438, 4.503, 23.971], [3.193, 0.366, 23.683], [3.191, 5.614, 23.676], [9.722, 7.466, 20.168], [10.193, 0.372, 23.675], [6.537, 5.461, 20.191], [6.595, 0.25, 21.0], [6.692, 7.09, 25.068], [1.44, 0.688, 25.496], [0.512, 2.023, 17.606], [5.228, 9.409, 18.275], [1.438, 3.13, 25.445], [5.298, 1.962, 21.056], [7.955, 1.752, 21.029], [4.937, 3.132, 25.449], [7.309, 5.04, 18.264], [3.19, 3.088, 23.489], [8.462, 4.546, 21.885], [4.412, 5.648, 20.225], [8.44, 5.942, 25.502], [0.499, 4.823, 19.438], [2.54, 6.812, 20.292], [5.306, 8.792, 16.456], [4.902, 5.72, 18.229], [10.191, 8.345, 23.488], [6.691, 8.343, 23.485], [6.827, 3.448, 21.002], [10.192, 7.092, 25.074], [4.942, 5.941, 25.49], [1.553, 4.109, 21.83], [10.193, 3.096, 23.488], [7.069, 2.263, 15.698], [3.192, 7.087, 25.064], [3.192, 8.34, 23.48], [10.193, 1.838, 25.069], [6.693, 0.371, 23.678], [6.693, 1.836, 25.073], [4.61, 2.072, 18.834], [6.26, 3.258, 18.926], [8.443, 0.689, 25.495], [1.442, 9.754, 23.967], [3.192, 1.837, 25.073], [0.826, 6.688, 19.239], [1.423, 9.687, 21.657], [8.441, 8.384, 25.441], [3.194, 2.882, 21.392], [4.941, 8.382, 25.438], [8.444, 3.13, 25.443], [4.941, 4.499, 23.97], [6.693, 5.618, 23.679], [8.442, 4.506, 23.973], [3.51, 3.891, 19.734], [3.002, 1.414, 19.989], [4.885, 7.225, 21.367], [1.444, 8.382, 25.44], [4.943, 9.753, 23.967], [6.17, 0.609, 18.992], [8.724, 8.602, 18.685], [1.444, 5.941, 25.497], [4.934, 9.813, 21.817], [6.687, 3.092, 23.492], [4.385, 9.434, 13.618], [6.25, 2.163, 12.536], [1.708, 0.21, 18.301], [1.264, 4.085, 16.562], [1.946, 8.84, 16.023], [8.446, 4.206, 16.602], [0.272, 1.914, 20.814], [8.328, 9.747, 21.848], [1.024, 6.458, 17.124], [8.732, 1.84, 17.895], [4.165, 0.526, 17.479], [3.755, 7.366, 14.82], [0.296, 8.542, 18.037], [7.968, 7.364, 13.294], [5.65, 0.4, 15.098], [8.335, 9.812, 17.074], [1.469, 0.804, 13.938], [7.56, 7.13, 21.551], [3.609, 9.04, 19.332], [6.067, 4.68, 16.396]]}, "structure_after_r2SCAN": {"cell_angstrom": [10.5, 10.5, 31.0], "elements": "O O Si O Si Si Si O O O O Si O O O O O O O Si O Si O Si O Si Si O O Si O Si O O O O O Si O O Si O Si Si O O Si O O O O Si Si O O O Si O Si O O O O O O O O Si O Si Si O Hf O O Hf O Hf O O Hf O Hf O O O O O Hf Hf O O Hf O O O O Hf O O Hf O O O O O O O Hf Hf O O O O Hf O Hf O Hf Hf O O Hf Hf Hf O O Hf O O Hf O Hf O O O O Hf O Hf O O O O O Ac Sr O O O O O Ac O Ac O Sr Ac O Ac Ac O O", "tags": "0111000110110110100101010110110110111100010001011111101100011000100111012211111112222121122112112121121111221221212222211222112122222111221121211111111111111111111", "positions_angstrom": [[1.367, 3.552, 9.529], [0.76, 2.887, 11.984], [6.97, 4.734, 10.039], [1.855, 5.219, 11.533], [2.68, 0.043, 7.734], [1.785, 3.06, 8.033], [7.221, 2.867, 6.418], [3.46, 5.634, 15.931], [8.831, 8.915, 11.43], [1.906, 1.447, 7.966], [6.312, 9.438, 11.864], [4.562, 4.988, 16.841], [5.672, 4.278, 9.121], [6.917, 9.18, 19.567], [5.533, 6.676, 13.478], [3.459, 10.0, 9.08], [4.719, 4.116, 12.858], [0.466, 3.497, 7.108], [2.461, 7.602, 9.06], [0.612, 8.309, 16.317], [6.526, 1.433, 6.017], [0.888, 6.117, 12.497], [8.234, 2.994, 7.77], [7.618, 9.935, 11.029], [9.153, 5.465, 7.04], [5.857, 5.219, 12.896], [7.267, 4.126, 15.378], [6.089, 9.77, 7.251], [8.106, 0.915, 11.321], [4.696, 9.851, 11.994], [8.081, 5.749, 9.359], [0.007, 8.917, 11.345], [8.783, 2.808, 12.9], [5.876, 3.805, 6.631], [9.867, 0.552, 15.458], [0.265, 7.338, 11.626], [6.509, 5.519, 11.402], [1.889, 3.662, 11.06], [10.291, 7.312, 8.353], [7.688, 7.738, 7.828], [4.943, 3.433, 7.942], [7.691, 9.712, 14.354], [8.811, 6.591, 8.161], [9.366, 3.856, 6.888], [3.839, 0.305, 6.586], [3.867, 8.654, 11.213], [5.399, 0.698, 6.983], [3.307, 2.956, 11.246], [10.066, 5.156, 12.823], [4.094, 3.474, 17.095], [1.557, 6.609, 13.843], [10.204, 3.547, 13.081], [7.636, 2.362, 11.848], [5.242, 8.067, 9.041], [7.65, 3.373, 10.588], [0.365, 3.162, 14.478], [3.756, 8.474, 9.612], [8.5, 3.417, 5.498], [6.584, 8.789, 8.418], [3.759, 1.92, 13.804], [9.689, 8.388, 15.469], [1.533, 9.385, 7.438], [3.312, 3.668, 7.731], [7.314, 9.8, 9.467], [7.176, 4.778, 13.888], [0.505, 9.265, 9.83], [5.182, 1.82, 8.173], [8.823, 9.845, 15.466], [4.461, 0.861, 11.544], [4.435, 2.439, 12.391], [1.046, 8.33, 8.616], [0.616, 9.886, 12.433], [8.427, 10.112, 23.789], [4.929, 1.048, 25.316], [8.615, 4.166, 19.259], [3.384, 8.882, 21.121], [9.648, 10.72, 19.254], [10.186, 4.128, 20.729], [8.12, 7.123, 17.969], [4.826, 4.693, 21.653], [10.111, 0.533, 21.139], [10.174, 5.98, 23.507], [1.422, 4.861, 23.793], [3.177, 0.724, 23.504], [3.175, 5.971, 23.498], [9.77, 7.849, 20.018], [10.177, 0.729, 23.496], [6.56, 5.78, 20.044], [6.597, 0.595, 20.851], [6.676, 7.447, 24.889], [1.424, 1.046, 25.317], [0.687, 2.36, 17.38], [5.264, 9.703, 18.116], [1.422, 3.488, 25.267], [5.343, 2.314, 20.905], [8.004, 2.074, 20.961], [4.921, 3.49, 25.271], [7.329, 5.337, 18.095], [3.174, 3.446, 23.311], [8.49, 4.901, 21.709], [4.44, 5.995, 20.056], [8.424, 6.3, 25.323], [0.499, 5.201, 19.241], [2.536, 7.174, 20.088], [5.182, 8.992, 16.341], [5.001, 6.005, 18.075], [10.175, 8.703, 23.31], [6.675, 8.701, 23.306], [6.869, 3.762, 20.813], [10.176, 7.45, 24.895], [4.926, 6.298, 25.312], [1.532, 4.488, 21.653], [10.177, 3.453, 23.309], [7.095, 2.546, 15.562], [3.177, 7.445, 24.886], [3.176, 8.697, 23.302], [10.177, 2.196, 24.891], [6.677, 0.728, 23.499], [6.677, 2.194, 24.894], [4.666, 2.378, 18.696], [6.287, 3.584, 18.786], [8.427, 1.046, 25.317], [1.426, 10.111, 23.788], [3.176, 2.194, 24.895], [0.827, 7.056, 19.036], [1.402, 10.06, 21.487], [8.425, 8.742, 25.262], [3.162, 3.274, 21.198], [4.925, 8.739, 25.26], [8.428, 3.488, 25.264], [4.925, 4.857, 23.792], [6.677, 5.976, 23.501], [8.426, 4.863, 23.794], [3.506, 4.264, 19.55], [3.059, 1.764, 19.849], [4.872, 7.566, 21.218], [1.428, 8.74, 25.261], [4.927, 10.111, 23.788], [6.203, 0.926, 18.872], [8.698, 8.942, 18.549], [1.428, 6.299, 25.318], [4.922, 10.165, 21.654], [6.671, 3.449, 23.313], [4.276, 9.686, 13.539], [6.195, 2.218, 12.576], [1.75, 0.518, 18.21], [1.308, 4.461, 16.287], [1.77, 9.269, 15.726], [8.483, 4.529, 16.408], [0.325, 2.274, 20.615], [8.334, 10.086, 21.687], [1.06, 6.853, 16.914], [8.877, 2.117, 17.492], [4.216, 0.823, 17.348], [3.609, 7.629, 14.667], [0.233, 8.904, 17.823], [7.891, 7.494, 13.339], [5.608, 0.681, 14.981], [8.049, 10.028, 16.939], [1.417, 0.887, 14.005], [7.596, 7.461, 21.38], [3.646, 9.378, 19.177], [6.106, 4.966, 16.228]]}, "run_times": ["melt and quench of 2 cells with the learned potential PET-MAD, 64 runs (163 atoms): 2,123 to 6,211 s each on 4 vCPUs (AMD EPYC, Intel Xeon).", "r²SCAN relaxation, 128 runs (163 atoms): 343 to 2,501 s each on 16 vCPUs (AMD EPYC, Intel Xeon).", "HSE06 single point, 4 runs (163 atoms): 776 to 2,224 s each on 16 vCPUs (AMD EPYC, Intel Xeon)."]}